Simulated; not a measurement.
{"series": "recombinative desorption, as the crystal changes (reaction: CH₃* + H* → CH₄(g); face: (001)-β2(2×4); cover of the other sites: none; site: a threefold atom at the trench's edge and the dimer atom that it bears)", "what_changes": "the crystal", "about": "These values are gathered from the members' own records, and the series may have further members that aren't given here. A pair of members is compared in the methods that have both. The methods disagree on it if two put it in opposite orders, each by more than any stated margin, and it's otherwise too close to tell if one is within that margin. Signs are counted likewise. A percentage is null where the mean size is within the margin. Agreement between methods doesn't show that they're right.", "quantities": [{"quantity": "the barrier from the lowest earlier minimum on the surface to the saddle, in eV", "methods_and_checks": ["Plane-wave PAW DFT on slabs in the DFT code, with no zero-point terms. A learned potential proposed the structures, r²SCAN+rVV10 converged them, and any other method is a single point on those. This sort of step missed our check against measurements. Against 6 measured barriers to the desorption of H₂ from Si, Ge and diamond, and of HCl and HBr from Ge, with zero-point terms added and the lowest of our mechanisms for each, r²SCAN+rVV10 was off by 0.33 eV on average (15% of their mean size), and too high in 4. On the same structures the error was 0.34 eV (15%) in HSE06-D3(BJ), 0.43 eV (19%) in rev-vdW-DF2, 0.49 eV (21%) in RPBE. Of 8 differences over 0.3 eV between those cases, r²SCAN+rVV10 had the right sign in 8, and was off by 0.63 eV (39%) on average. Most of the references rest on desorption peaks with an assumed prefactor, and are uncertain by about 15%. The largest misses, on diamond, are each for one mechanism. RPBE has no dispersion term, so can put a state that dispersion binds, as it does a large adsorbed molecule, far too high. The methods' agreement is therefore also counted without it."], "members": [{"member": "GaAs, at a threefold atom at the trench's edge and the dimer atom that it bears (Ga–CH₃ and As–H)", "note": "Its own record lists a doubt.", "r²SCAN+rVV10": 1.74, "HSE06-D3(BJ)": 1.84, "rev-vdW-DF2": 1.63, "RPBE": 1.65, "ωB97M-V": 2.08}, {"member": "InAs, at a threefold atom at the trench's edge and the dimer atom that it bears (In–CH₃ and As–H)", "note": "Its own record lists a doubt.", "r²SCAN+rVV10": 1.63, "HSE06-D3(BJ)": 1.74, "rev-vdW-DF2": 1.53, "RPBE": 1.57}], "agreement": {"margin": 0.03, "all methods but RPBE": {"on_each_member's_sign": {"agree": 2, "disagree": 0}, "on_each_pair's_order": {"agree": 1, "disagree": 0}}, "all methods": {"on_each_member's_sign": {"agree": 2, "disagree": 0}, "on_each_pair's_order": {"agree": 1, "disagree": 0}}, "HSE06-D3(BJ) against r²SCAN+rVV10": {"on_each_member's_sign": {"agree": 2, "disagree": 0}, "on_each_pair's_order": {"agree": 1, "disagree": 0}, "mean_difference": 0.105, "mean_absolute_difference_as_percent_of_the_mean_size": 6.2, "mean_absolute_difference_in_changes_between_members_as_percent_of_their_mean_size": 9.1}, "rev-vdW-DF2 against r²SCAN+rVV10": {"on_each_member's_sign": {"agree": 2, "disagree": 0}, "on_each_pair's_order": {"agree": 1, "disagree": 0}, "mean_difference": -0.105, "mean_absolute_difference_as_percent_of_the_mean_size": 6.2, "mean_absolute_difference_in_changes_between_members_as_percent_of_their_mean_size": 9.1}, "RPBE against r²SCAN+rVV10": {"on_each_member's_sign": {"agree": 2, "disagree": 0}, "on_each_pair's_order": {"agree": 1, "disagree": 0}, "mean_difference": -0.075, "mean_absolute_difference_as_percent_of_the_mean_size": 4.5, "mean_absolute_difference_in_changes_between_members_as_percent_of_their_mean_size": 27.3}}}, {"quantity": "the largest rise on the whole way from the reactants to the products, any desorption included, in eV", "methods_and_checks": ["Plane-wave PAW DFT on slabs in the DFT code, with no zero-point terms. A learned potential proposed the structures, r²SCAN+rVV10 converged them, and any other method is a single point on those. This sort of step missed our check against measurements. Against 6 measured barriers to the desorption of H₂ from Si, Ge and diamond, and of HCl and HBr from Ge, with zero-point terms added and the lowest of our mechanisms for each, r²SCAN+rVV10 was off by 0.33 eV on average (15% of their mean size), and too high in 4. On the same structures the error was 0.34 eV (15%) in HSE06-D3(BJ), 0.43 eV (19%) in rev-vdW-DF2, 0.49 eV (21%) in RPBE. Of 8 differences over 0.3 eV between those cases, r²SCAN+rVV10 had the right sign in 8, and was off by 0.63 eV (39%) on average. Most of the references rest on desorption peaks with an assumed prefactor, and are uncertain by about 15%. The largest misses, on diamond, are each for one mechanism. RPBE has no dispersion term, so can put a state that dispersion binds, as it does a large adsorbed molecule, far too high. The methods' agreement is therefore also counted without it."], "members": [{"member": "GaAs, at a threefold atom at the trench's edge and the dimer atom that it bears (Ga–CH₃ and As–H)", "note": "Its own record lists a doubt.", "r²SCAN+rVV10": 1.74, "HSE06-D3(BJ)": 1.84, "rev-vdW-DF2": 1.63, "RPBE": 1.65, "ωB97M-V": 2.08}, {"member": "InAs, at a threefold atom at the trench's edge and the dimer atom that it bears (In–CH₃ and As–H)", "note": "Its own record lists a doubt.", "r²SCAN+rVV10": 1.63, "HSE06-D3(BJ)": 1.74, "rev-vdW-DF2": 1.53, "RPBE": 1.57}], "agreement": {"margin": 0.03, "all methods but RPBE": {"on_each_member's_sign": {"agree": 2, "disagree": 0}, "on_each_pair's_order": {"agree": 1, "disagree": 0}}, "all methods": {"on_each_member's_sign": {"agree": 2, "disagree": 0}, "on_each_pair's_order": {"agree": 1, "disagree": 0}}, "HSE06-D3(BJ) against r²SCAN+rVV10": {"on_each_member's_sign": {"agree": 2, "disagree": 0}, "on_each_pair's_order": {"agree": 1, "disagree": 0}, "mean_difference": 0.105, "mean_absolute_difference_as_percent_of_the_mean_size": 6.2, "mean_absolute_difference_in_changes_between_members_as_percent_of_their_mean_size": 9.1}, "rev-vdW-DF2 against r²SCAN+rVV10": {"on_each_member's_sign": {"agree": 2, "disagree": 0}, "on_each_pair's_order": {"agree": 1, "disagree": 0}, "mean_difference": -0.105, "mean_absolute_difference_as_percent_of_the_mean_size": 6.2, "mean_absolute_difference_in_changes_between_members_as_percent_of_their_mean_size": 9.1}, "RPBE against r²SCAN+rVV10": {"on_each_member's_sign": {"agree": 2, "disagree": 0}, "on_each_pair's_order": {"agree": 1, "disagree": 0}, "mean_difference": -0.075, "mean_absolute_difference_as_percent_of_the_mean_size": 4.5, "mean_absolute_difference_in_changes_between_members_as_percent_of_their_mean_size": 27.3}}}, {"quantity": "the reaction energy, in eV", "methods_and_checks": ["Plane-wave PAW DFT on slabs in the DFT code, with no zero-point terms. A learned potential proposed the structures, r²SCAN+rVV10 converged them, and any other method is a single point on those. This sort of step missed our check against measurements. Against 6 measured barriers to the desorption of H₂ from Si, Ge and diamond, and of HCl and HBr from Ge, with zero-point terms added and the lowest of our mechanisms for each, r²SCAN+rVV10 was off by 0.33 eV on average (15% of their mean size), and too high in 4. On the same structures the error was 0.34 eV (15%) in HSE06-D3(BJ), 0.43 eV (19%) in rev-vdW-DF2, 0.49 eV (21%) in RPBE. Of 8 differences over 0.3 eV between those cases, r²SCAN+rVV10 had the right sign in 8, and was off by 0.63 eV (39%) on average. Most of the references rest on desorption peaks with an assumed prefactor, and are uncertain by about 15%. The largest misses, on diamond, are each for one mechanism. RPBE has no dispersion term, so can put a state that dispersion binds, as it does a large adsorbed molecule, far too high. The methods' agreement is therefore also counted without it."], "members": [{"member": "GaAs, at a threefold atom at the trench's edge and the dimer atom that it bears (Ga–CH₃ and As–H)", "note": "Its own record lists a doubt.", "r²SCAN+rVV10": 0.03, "HSE06-D3(BJ)": 0.11, "rev-vdW-DF2": -0.17, "RPBE": -0.53, "ωB97M-V": 0.15}, {"member": "InAs, at a threefold atom at the trench's edge and the dimer atom that it bears (In–CH₃ and As–H)", "note": "Its own record lists a doubt.", "r²SCAN+rVV10": -0.33, "HSE06-D3(BJ)": -0.24, "rev-vdW-DF2": -0.49, "RPBE": -0.79}], "agreement": {"margin": 0.03, "all methods but RPBE": {"on_each_member's_sign": {"agree": 1, "disagree": 1}, "on_each_pair's_order": {"agree": 1, "disagree": 0}}, "all methods": {"on_each_member's_sign": {"agree": 1, "disagree": 1}, "on_each_pair's_order": {"agree": 1, "disagree": 0}}, "HSE06-D3(BJ) against r²SCAN+rVV10": {"on_each_member's_sign": {"agree": 1, "disagree": 0, "too_close_to_tell": 1}, "on_each_pair's_order": {"agree": 1, "disagree": 0}, "mean_difference": 0.085, "mean_absolute_difference_as_percent_of_the_mean_size": 47.2, "mean_absolute_difference_in_changes_between_members_as_percent_of_their_mean_size": 2.8}, "rev-vdW-DF2 against r²SCAN+rVV10": {"on_each_member's_sign": {"agree": 1, "disagree": 0, "too_close_to_tell": 1}, "on_each_pair's_order": {"agree": 1, "disagree": 0}, "mean_difference": -0.18, "mean_absolute_difference_as_percent_of_the_mean_size": 100.0, "mean_absolute_difference_in_changes_between_members_as_percent_of_their_mean_size": 11.1}, "RPBE against r²SCAN+rVV10": {"on_each_member's_sign": {"agree": 1, "disagree": 0, "too_close_to_tell": 1}, "on_each_pair's_order": {"agree": 1, "disagree": 0}, "mean_difference": -0.51, "mean_absolute_difference_as_percent_of_the_mean_size": 283.3, "mean_absolute_difference_in_changes_between_members_as_percent_of_their_mean_size": 27.8}}}]}